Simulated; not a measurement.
{"formula": "C32H20Br4N6NiS4", "space_group": "P-1", "property": "relaxed structure and formation energy", "method": {"name": "r²SCAN+rVV10", "program": "dft", "known_error": "On molecular and organic crystals with hydrogen in our tests, none with a Hubbard U, it put 14 formation energies 0.1 eV per atom below their measured enthalpies, and made volumes 5% too small, on average. Its competing phases and elements may have used any of our builds. Put on one zero, their energies agreed within 0.13 meV per atom in nine of ten, but about one magnetic run in fifty ended in another state."}, "notes": ["The hull is built from a list of measured and predicted phases of these elements, in the same method. Most of those were relaxed by a learned potential and then loosely by DFT, which in a few left the potential's cell as it was.", "In our tests the cohesive energies of 22 transition metals missed by 0.4 eV per atom on average, and a compound carries its elements' errors in proportion.", "The formation energy leaves out zero-point energy, which matters with so much hydrogen.", "The cohesive energy is relative to free atoms, and not to free molecules.", "An organic compound can lie far above the hull and still keep, since its bonds change only over high barriers.", "The groups are judged by their atoms' distances, and leave out bonds to metals.", "A label such as C1 counts that element's sites, in the structure's order.", "Our list of phases has no other structure of this formula, so none was compared."], "caution": "Some of these results are doubtful; see the notes after them.", "values": {"formation_energy_eV_per_atom": 0.086, "energy_above_hull_meV_per_atom": 355, "cohesive_energy_eV_per_atom": 5.07, "band_gap_eV": 0.98, "gap_is_direct": false, "least_direct_gap_eV": 1.01, "density_g_per_cm3": 2.0, "volume_Å3_per_atom": 12.33, "magnetic_order": "none", "covalent_groups_of_non_metals_per_formula_unit": {"C4N2S2": 2, "C12H10Br2N": 2}, "dimensions_of_bonding": 0, "is_polar": false, "nearest_neighbours_Å": {"C–H": 1.08, "C–N": 1.16, "C–C": 1.38, "C–S": 1.73, "C–Br": 1.9, "Ni–S": 2.15}, "neighbours": {"Ni": "4 S (2 at 2.15 and 2 at 2.16 Å) [NiS₄ square]", "C1 and C2": "2 C at 1.38 to 1.41 Å (124° apart) and 1 S at 1.73 to 1.74 Å", "C3, C6, C9, C10, C11 and C16": "1 H at 1.08 to 1.09 Å and 2 C at 1.38 to 1.39 Å (C–C–C 118 to 120°)", "C4 and C5": "1 N at 1.16 Å and 1 C at 1.40 to 1.41 Å (N–C–C 176°)", "C7 and C12": "1 H at 1.08 Å, 1 N at 1.34 to 1.35 Å and 1 C at 1.38 Å (N–C–C 120°)", "C8 and C14": "2 C at 1.39 Å (122° apart) and 1 Br at 1.90 Å", "C13": "3 C (2 at 1.39 and 1 at 1.51 Å)", "C15": "2 H at 1.09 Å (109° apart), 1 N at 1.49 Å and 1 C at 1.51 Å (N–C–C 111°)", "N1 and N2": "1 C at 1.16 Å", "N3": "3 C (1 at 1.34, 1 at 1.35 and 1 at 1.49 Å)", "H1, H2, H3, H4, H5, H6, H7, H8, H9 and H10": "1 C at 1.08 to 1.09 Å", "S1 and S2": "1 C at 1.73 to 1.74 Å and 1 Ni at 2.15 to 2.16 Å (C–S–Ni 104°)", "Br1 and Br2": "1 C at 1.90 Å"}, "lowest_mixture_of_other_formulas": [{"formula": "C", "share_of_atoms": 0.472}, {"formula": "NH4Br", "space_group": "P-43m", "share_of_atoms": 0.358, "formation_energy_eV_per_atom": -0.6, "structure_is_from": "the Materials Project"}, {"formula": "(NH4)2S5", "space_group": "P2_1/c", "share_of_atoms": 0.09, "formation_energy_eV_per_atom": -0.3, "structure_is_from": "the Materials Project"}, {"formula": "NiS2", "space_group": "Pa-3", "share_of_atoms": 0.045, "formation_energy_eV_per_atom": -0.46, "structure_is_from": "the Materials Project"}, {"formula": "C3H6N6", "space_group": "P2_1/c", "share_of_atoms": 0.03, "formation_energy_eV_per_atom": -0.23}, {"formula": "N2", "space_group": "P4_2/mnm", "share_of_atoms": 0.006, "formation_energy_eV_per_atom": -0.047, "structure_is_from": "the Materials Project"}], "energy_above_that_mixture_meV_per_atom": 355}, "structure": {"cell": {"a": 8.728, "b": 9.212, "c": 10.813, "alpha": 76.27, "beta": 78.59, "gamma": 83.98}, "sites": [["Ni", "1a", 0, 0, 0], ["C", "2i", 0.0591, 0.1426, 0.7086], ["C", "2i", 0.0692, 0.9394, 0.2754], ["C", "2i", 0.1039, 0.6981, 0.7206], ["C", "2i", 0.1272, 0.2313, 0.5897], ["C", "2i", 0.145, 0.946, 0.3772], ["C", "2i", 0.1516, 0.6061, 0.6337], ["C", "2i", 0.2127, 0.7784, 0.7479], ["C", "2i", 0.2859, 0.4368, 0.0655], ["C", "2i", 0.308, 0.5988, 0.5748], ["C", "2i", 0.3416, 0.3518, 0.1734], ["C", "2i", 0.343, 0.4118, 0.9425], ["C", "2i", 0.4124, 0.6826, 0.6037], ["C", "2i", 0.4588, 0.2391, 0.1577], ["C", "2i", 0.4617, 0.3008, 0.9299], ["C", "2i", 0.479, 0.8526, 0.7256], ["C", "2i", 0.4791, 0.7866, 0.9647], ["N", "2i", 0.1881, 0.3091, 0.4955], ["N", "2i", 0.214, 0.955, 0.4563], ["N", "2i", 0.3634, 0.7692, 0.6899], ["H", "2i", -0.0165, 0.7092, 0.7684], ["H", "2i", 0.0682, 0.5416, 0.6112], ["H", "2i", 0.1832, 0.851, 0.8158], ["H", "2i", 0.2932, 0.3714, 0.2688], ["H", "2i", 0.2963, 0.4761, 0.8593], ["H", "2i", 0.3478, 0.5293, 0.5056], ["H", "2i", 0.3868, 0.873, 0.9781], ["H", "2i", 0.4187, 0.9569, 0.7448], ["H", "2i", 0.4275, 0.1223, 0.3581], ["H", "2i", 0.4643, 0.3156, 0.4391], ["S", "2i", 0.1471, 0.041, 0.1237], ["S", "2i", 0.1433, 0.1424, 0.8416], ["Br", "2i", 0.1291, 0.5934, 0.0858], ["Br", "2i", 0.4511, 0.7283, 0.2385]], "relaxed_in": "r²SCAN+rVV10", "before_relaxation": {"source": "a measured one from the Crystallography Open Database", "space_group": "P-1", "cell": {"a": 8.843, "b": 9.415, "c": 10.861, "alpha": 77.7, "beta": 78.43, "gamma": 84.22}, "sites": [["Ni", "1a", 0, 0, 0], ["C", "2i", 0.0533, 0.1437, 0.7168], ["C", "2i", 0.071, 0.9431, 0.2692], ["C", "2i", 0.1095, 0.7, 0.7271], ["C", "2i", 0.1238, 0.2313, 0.5909], ["C", "2i", 0.1438, 0.9396, 0.3755], ["C", "2i", 0.1588, 0.6107, 0.6371], ["C", "2i", 0.2215, 0.7806, 0.7484], ["C", "2i", 0.2882, 0.4292, 0.0693], ["C", "2i", 0.3089, 0.6021, 0.5802], ["C", "2i", 0.3389, 0.3512, 0.1737], ["C", "2i", 0.3456, 0.4091, 0.949], ["C", "2i", 0.4136, 0.6867, 0.6004], ["C", "2i", 0.4583, 0.2383, 0.1551], ["C", "2i", 0.4593, 0.2963, 0.9342], ["C", "2i", 0.4801, 0.8528, 0.7317], ["C", "2i", 0.4816, 0.7898, 0.9667], ["N", "2i", 0.1824, 0.3, 0.5043], ["N", "2i", 0.2155, 0.9447, 0.4525], ["N", "2i", 0.3642, 0.7645, 0.6946], ["H", "2i", 0.0077, 0.7051, 0.7702], ["H", "2i", 0.088, 0.5571, 0.6165], ["H", "2i", 0.1931, 0.8472, 0.8023], ["H", "2i", 0.2981, 0.3697, 0.255], ["H", "2i", 0.311, 0.468, 0.8786], ["H", "2i", 0.3414, 0.5365, 0.5258], ["H", "2i", 0.4052, 0.8634, 0.9797], ["H", "2i", 0.429, 0.9426, 0.7536], ["H", "2i", 0.4356, 0.1226, 0.34], ["H", "2i", 0.4866, 0.3088, 0.4474], ["S", "2i", 0.1482, 0.0393, 0.1235], ["S", "2i", 0.1543, 0.128, 0.8428], ["Br", "2i", 0.1334, 0.5848, 0.0923], ["Br", "2i", 0.4564, 0.7282, 0.2358]]}}, "measured": ["Measured at 291 K: a = 8.843 Å, b = 9.415 Å, c = 10.861 Å, α = 77.70°, β = 78.43° and γ = 84.22° (Acta Crystallographica E, 2007; COD 2216365). The relaxed volume is 4.4% smaller. In the measured cell, the relaxed fractional coordinates put every atom but H within 0.16 Å of its measured place, and every H within 0.27 Å. A measured place of H is often rough, above all where it was found with X-rays, which hardly see H and put it too near the atom that it is bonded to. One C atom's nearest N in the measured crystal lies at 1.09 Å, and in the relaxed one those two lie 1.16 Å apart. One C atom's 2 nearest C in the measured crystal lie at a mean of 1.35 Å, and in the relaxed one the same atoms lie at a mean of 1.39 Å. Either the calculation or the measurement may be at fault, since published coordinates are often much less sure than the cell."], "notes_on_the_results": {"notes": ["DFT reaches this structure both by itself and after a learned potential has taken the relaxation's first steps. No distortion of lower symmetry was looked for, except any that an order of spins or orbitals brings, so the crystal may be unstable against one.", "The strongest bonds, judged by their lengths, form separate C₁₂H₁₀NBr₂ and NiC₈N₄S₄ groups, and the shortest contact between those is H–H at 2.32 Å. That joins two of one kind of part, and not parts of different kinds. Between atoms other than H it is N–N at 3.13 Å.", "The formation energy is relative to ferromagnetic fcc Ni, graphite, N₂ molecules, H₂ molecules, orthorhombic S₈ and solid Br₂.", "No lower state came from starting with parallel spins.", "Other spin states of Ni were relaxed from the one that is given, of a net 0 μB per Ni, with any net moment held. They kept its symmetry, so another distortion could lower them. The state of 2 μB lies 684 meV per Ni higher, and has no gap, so it may well need such a distortion.", "The band gap is indirect, from the zone-boundary point k = (0.5, 0, 0) to a point near k = (0.18, 0.24, −0.36). The least direct gap lies at a point near k = (0.27, 0.28, −0.22). Here k is in the reciprocal axes of the conventional cell.", "In our tests on crystals of molecules, so narrow a gap in r²SCAN+rVV10 was typically 40 to 50% narrower than HSE06's."]}, "run_times": {"relaxation_and_ground_state": ["The learned potential PET-OMat, first guess at the structure, which DFT may not use (67 atoms): 73 s on 4 vCPUs (AMD EPYC).", "r²SCAN+rVV10 single point, 7 runs (67 atoms): from 11 s (18 k-points, light settings) to 54 s (48 k-points, spin-polarised) on 16 vCPUs, summing to 3.6 min.", "r²SCAN+rVV10 relaxation, 7 runs (67 atoms): from 15 s (30 k-points, 2 steps) to 3.4 min (30 k-points, spin-polarised, 11 steps) on 16 vCPUs, summing to 9.1 min.", "r²SCAN+rVV10 single point with band energies, 2 runs (67 atoms, 32 k-points): 57 s (bands at 60 k-points) and 94 s (bands at 105 k-points) on 16 vCPUs (Intel Xeon).", "Together these used 4.1 vCPU-hours."]}}